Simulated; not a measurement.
{"film": "amorphous In–Zn oxide (In:Zn = 1:3)", "defect": "none", "method": "Plane-wave PAW DFT in VASP 6.6.1, with the potentials In_d, Ga_d_GW, Zn, O and H, at 450 eV, in a periodic amorphous cell of about 72 metal atoms, made self-consistent at the one k-point (¼, ¼, ¼). Each run begins with a rough one in PBEsol, which in a charged cell gives a BRMIX warning, as it starts from neutral atoms. Every run is a single point at a structure that r²SCAN relaxed in our DFT code, in a cell that a learned potential had quenched. The O K edge is the absorption of X-rays by one O's 1s electron, in the dipole approximation, as the mean of three polarisations. The cell is made self-consistent, without spin, with a whole 1s electron or half of one taken from that O and from the cell, in the meta-GGA r²SCAN or LAK. With that density held, the empty levels are found at four special k-points. A line's energy is its level, plus the cost in total energy of the whole hole in the same functional, plus one constant for each method, which puts crystalline ZnO's highest peak at 537.6 eV, the median of seven published spectra, which span 1.1 eV. Lines are Gaussians, 1 eV wide at half height, and there are no vibrations or excitations of a second electron. Everything is for 528 to 548 eV. The edge is where the cross-section first reaches 0.25 Mb, the mean energy is weighted by it, and a peak is a maximum that stands out by 3% of the highest. An initial-state shift is the depth of r²SCAN's 1s level with no hole, less the mean in the perfect cell. The O were drawn at random. In, Ga and Zn count as bonded to O within 2.65, 2.35 and 2.5 Å, and to H within 2.45, 2.2 and 2.25, and H to O within 1.3.", "film's_making": "The film is modelled by 7 cubic, periodic and stoichiometric cells of 153 atoms, with no surface and no hydrogen of their own. A learned potential cooled each from a melt, at 30 K/ps from 1,900 to 700 K, at no pressure. Most compositions were cooled more slowly, but those like this one then tend to crystallise. 3 more of this film's cells were dropped for beginning to crystallise. r²SCAN relaxed the cells to zero pressure, though a cube keeps a shear stress of about 1 GPa, and aged them: it put a vacancy (neutral, and +2) or a proton at each O, or a hydride beside each metal atom, relaxed, undid that and relaxed again, and kept any form that was over 0.04 eV lower with no O–O or metal–metal bond. A wider search can still find lower ones. A sputtered or ALD film isn't made so, and its structure may differ.", "known_errors": "At three sites in r²SCAN with a whole hole, a 3×3×3 mesh in place of the four k-points changed the cross-section by 1% on average, and moved the edge and peaks by at most 0.1 eV, though a faint peak can come or go. No larger cell was tried, and no second code has repeated a spectrum.", "lab_check": "Six measured peaks of crystalline β-Ga₂O₃, In₂O₃ and Mg(OH)₂ were compared with our nearest ones. On the scale that we had fixed beforehand, from the highest peaks of ZnO and MgO, r²SCAN's with a whole hole were 1.0 eV off on average, or 30% of the peaks' spacing, which misses our bar of 15%. That matched different peaks of MgO, so after seeing the spectra we set the scale here on ZnO alone. On it the miss is 0.5 eV (15%) with a whole hole in either functional, which is no fresh test. Half a hole does as well on the oxides, but gives no separate first peak in the hydroxide. The heights weren't checked, and we found no measured spectrum of a film like these or of a defect.", "series": "O K edges: perfect cells of amorphous In–Zn oxide (In:Zn = 1:3)", "cell": {"name": "cell 3", "atoms": "In18 Zn54 O81", "side_Å": 12.39, "film's_density_g/cm³": 6.03}, "atoms": [{"O": "atom 148", "neighbours_(and_how_many_O_each_metal_has)": "Zn at 1.91 Å (3 O), Zn at 2.01 Å (4 O), Zn at 2.08 Å (4 O), Zn at 2.11 Å (4 O), Zn at 2.47 Å (5 O)", "initial-state_shift_in_r²SCAN_eV": 0.11, "cross-section_in_Mb_at_every_0.5_eV_from_528_eV": {"r²SCAN, whole hole": "0.00 0.00 0.00 0.00 0.00 0.02 0.06 0.15 0.30 0.58 0.97 1.15 1.07 0.93 0.91 0.84 0.72 0.68 0.63 0.62 0.62 0.62 0.54 0.46 0.41 0.40 0.43 0.45 0.46 0.48 0.50 0.49 0.46 0.42 0.37 0.36 0.36 0.38 0.41 0.41 0.37"}, "peaks_in_eV_(and_Mb)": {"r²SCAN, whole hole": "533.5 (1.16), 543.1 (0.50), 547.2 (0.42)", "r²SCAN, half a hole": "533.8 (1.20), 538.1 (0.81), 542.6 (0.59), 546.8 (0.48)", "LAK, whole hole": "533.4 (1.11), 543.1 (0.48), 547.2 (0.40)"}, "edge_eV": {"r²SCAN, whole hole": 531.84, "r²SCAN, half a hole": 531.75, "LAK, whole hole": 531.74}, "mean_energy_eV": {"r²SCAN, whole hole": 538.5, "r²SCAN, half a hole": 538.63, "LAK, whole hole": 538.44}}, {"O": "atom 126", "neighbours_(and_how_many_O_each_metal_has)": "Zn at 1.89 Å (4 O), Zn at 1.90 Å (4 O), Zn at 1.93 Å (4 O)", "initial-state_shift_in_r²SCAN_eV": -0.42, "cross-section_in_Mb_at_every_0.5_eV_from_528_eV": {"r²SCAN, whole hole": "0.00 0.00 0.00 0.00 0.02 0.05 0.13 0.24 0.38 0.51 0.68 0.85 0.94 0.91 0.92 0.94 0.93 0.88 0.77 0.66 0.53 0.40 0.35 0.36 0.38 0.41 0.44 0.44 0.45 0.45 0.43 0.42 0.43 0.43 0.39 0.34 0.36 0.41 0.42 0.38 0.36"}, "peaks_in_eV_(and_Mb)": {"r²SCAN, whole hole": "534.0 (0.94), 535.3 (0.94), 542.2 (0.45), 546.8 (0.42)", "r²SCAN, half a hole": "536.2 (1.20), 541.8 (0.57), 546.4 (0.48)", "LAK, whole hole": "533.9 (0.93), 535.2 (0.92), 542.4 (0.43), 546.8 (0.41)"}, "edge_eV": {"r²SCAN, whole hole": 531.52, "r²SCAN, half a hole": 531.34, "LAK, whole hole": 531.37}, "mean_energy_eV": {"r²SCAN, whole hole": 538.47, "r²SCAN, half a hole": 538.61, "LAK, whole hole": 538.37}}, {"O": "atom 105", "neighbours_(and_how_many_O_each_metal_has)": "Zn at 1.95 Å (4 O), Zn at 2.12 Å (4 O), In at 2.13 Å (5 O), In at 2.15 Å (5 O)", "initial-state_shift_in_r²SCAN_eV": -0.02, "cross-section_in_Mb_at_every_0.5_eV_from_528_eV": {"r²SCAN, whole hole": "0.00 0.00 0.00 0.00 0.00 0.02 0.06 0.18 0.38 0.57 0.75 0.77 0.74 0.82 0.92 0.84 0.72 0.76 0.92 0.96 0.80 0.71 0.65 0.59 0.53 0.47 0.44 0.39 0.34 0.32 0.34 0.36 0.39 0.39 0.39 0.38 0.37 0.37 0.38 0.39 0.39"}, "peaks_in_eV_(and_Mb)": {"r²SCAN, whole hole": "533.3 (0.78), 535.0 (0.92), 537.3 (0.98)", "r²SCAN, half a hole": "535.2 (0.97), 537.1 (1.18), 544.4 (0.47)", "LAK, whole hole": "533.3 (0.76), 535.0 (0.90), 537.3 (0.94)"}, "edge_eV": {"r²SCAN, whole hole": 531.68, "r²SCAN, half a hole": 531.49, "LAK, whole hole": 531.64}, "mean_energy_eV": {"r²SCAN, whole hole": 538.54, "r²SCAN, half a hole": 538.72, "LAK, whole hole": 538.51}}, {"O": "atom 135", "neighbours_(and_how_many_O_each_metal_has)": "Zn at 1.88 Å (4 O), Zn at 1.98 Å (4 O), Zn at 2.05 Å (4 O), In at 2.28 Å (6 O)", "initial-state_shift_in_r²SCAN_eV": -0.2, "cross-section_in_Mb_at_every_0.5_eV_from_528_eV": {"r²SCAN, whole hole": "0.00 0.00 0.00 0.00 0.01 0.02 0.07 0.17 0.36 0.60 0.76 0.80 0.79 0.80 0.83 0.72 0.65 0.69 0.77 0.84 0.88 0.81 0.72 0.65 0.57 0.51 0.52 0.52 0.45 0.39 0.36 0.37 0.40 0.40 0.36 0.32 0.33 0.37 0.35 0.34 0.35"}, "peaks_in_eV_(and_Mb)": {"r²SCAN, whole hole": "534.9 (0.83), 537.9 (0.88), 544.2 (0.40), 546.6 (0.37)", "r²SCAN, half a hole": "534.6 (0.84), 537.9 (1.11), 543.8 (0.51), 546.2 (0.44)", "LAK, whole hole": "534.8 (0.79), 537.9 (0.86), 544.3 (0.40)"}, "edge_eV": {"r²SCAN, whole hole": 531.75, "r²SCAN, half a hole": 531.57, "LAK, whole hole": 531.6}, "mean_energy_eV": {"r²SCAN, whole hole": 538.57, "r²SCAN, half a hole": 538.8, "LAK, whole hole": 538.53}}, {"O": "atom 113", "neighbours_(and_how_many_O_each_metal_has)": "Zn at 2.04 Å (4 O), Zn at 2.04 Å (5 O), In at 2.14 Å (6 O), In at 2.16 Å (6 O)", "initial-state_shift_in_r²SCAN_eV": -0.12, "cross-section_in_Mb_at_every_0.5_eV_from_528_eV": {"r²SCAN, whole hole": "0.00 0.00 0.00 0.00 0.00 0.02 0.05 0.13 0.26 0.43 0.60 0.79 0.90 0.95 0.97 0.96 0.94 0.97 0.92 0.81 0.73 0.69 0.64 0.58 0.55 0.56 0.48 0.38 0.36 0.36 0.35 0.35 0.36 0.33 0.30 0.30 0.32 0.32 0.30 0.31 0.31"}, "peaks_in_eV_(and_Mb)": {"r²SCAN, whole hole": "536.5 (0.97)", "r²SCAN, half a hole": "536.6 (1.22)", "LAK, whole hole": "535.0 (0.98)"}, "edge_eV": {"r²SCAN, whole hole": 531.97, "r²SCAN, half a hole": 531.77, "LAK, whole hole": 531.98}, "mean_energy_eV": {"r²SCAN, whole hole": 538.35, "r²SCAN, half a hole": 538.58, "LAK, whole hole": 538.35}}, {"O": "atom 107", "neighbours_(and_how_many_O_each_metal_has)": "Zn at 1.91 Å (4 O), Zn at 1.93 Å (4 O), Zn at 2.00 Å (4 O), In at 2.11 Å (6 O)", "initial-state_shift_in_r²SCAN_eV": -0.08, "cross-section_in_Mb_at_every_0.5_eV_from_528_eV": {"r²SCAN, whole hole": "0.00 0.00 0.00 0.00 0.00 0.01 0.03 0.08 0.17 0.32 0.44 0.58 0.74 0.82 0.77 0.71 0.82 1.06 1.26 1.30 1.17 0.96 0.73 0.61 0.56 0.53 0.49 0.41 0.34 0.31 0.30 0.31 0.31 0.30 0.28 0.27 0.25 0.24 0.24 0.27 0.30"}, "peaks_in_eV_(and_Mb)": {"r²SCAN, whole hole": "534.5 (0.82), 537.3 (1.31)", "r²SCAN, half a hole": "534.2 (0.73), 537.7 (1.41)", "LAK, whole hole": "534.5 (0.81), 537.3 (1.27)"}, "edge_eV": {"r²SCAN, whole hole": 532.26, "r²SCAN, half a hole": 532.13, "LAK, whole hole": 532.24}, "mean_energy_eV": {"r²SCAN, whole hole": 538.45, "r²SCAN, half a hole": 538.77, "LAK, whole hole": 538.41}}, {"O": "atom 78", "neighbours_(and_how_many_O_each_metal_has)": "Zn at 1.90 Å (4 O), In at 2.12 Å (5 O), Zn at 2.17 Å (5 O), In at 2.18 Å (6 O)", "initial-state_shift_in_r²SCAN_eV": 0.27, "cross-section_in_Mb_at_every_0.5_eV_from_528_eV": {"r²SCAN, whole hole": "0.00 0.00 0.00 0.00 0.00 0.01 0.05 0.14 0.32 0.58 0.79 0.92 1.02 0.98 0.88 0.85 0.76 0.66 0.67 0.74 0.75 0.72 0.66 0.51 0.39 0.33 0.35 0.42 0.45 0.42 0.39 0.37 0.37 0.37 0.37 0.36 0.34 0.37 0.42 0.44 0.44"}, "peaks_in_eV_(and_Mb)": {"r²SCAN, whole hole": "534.1 (1.03), 537.8 (0.76), 541.9 (0.45)", "r²SCAN, half a hole": "534.1 (1.05), 538.4 (0.97), 541.7 (0.54), 547.5 (0.51)", "LAK, whole hole": "534.1 (1.03), 537.8 (0.73), 541.9 (0.42)"}, "edge_eV": {"r²SCAN, whole hole": 531.83, "r²SCAN, half a hole": 531.62, "LAK, whole hole": 531.81}, "mean_energy_eV": {"r²SCAN, whole hole": 538.5, "r²SCAN, half a hole": 538.63, "LAK, whole hole": 538.47}}, {"O": "atom 140", "neighbours_(and_how_many_O_each_metal_has)": "Zn at 1.94 Å (5 O), Zn at 1.99 Å (4 O), Zn at 2.00 Å (4 O), Zn at 2.01 Å (4 O)", "initial-state_shift_in_r²SCAN_eV": 0.36, "cross-section_in_Mb_at_every_0.5_eV_from_528_eV": {"r²SCAN, whole hole": "0.00 0.00 0.00 0.00 0.00 0.01 0.02 0.08 0.18 0.32 0.48 0.65 0.89 1.12 1.19 1.11 1.17 1.14 0.93 0.76 0.69 0.65 0.60 0.55 0.48 0.38 0.32 0.31 0.32 0.37 0.43 0.42 0.38 0.37 0.35 0.31 0.30 0.31 0.32 0.34 0.37"}, "peaks_in_eV_(and_Mb)": {"r²SCAN, whole hole": "534.9 (1.20), 536.2 (1.19), 543.2 (0.44)", "r²SCAN, half a hole": "536.2 (1.39), 542.9 (0.54)", "LAK, whole hole": "534.8 (1.18), 536.1 (1.15), 543.2 (0.42)"}, "edge_eV": {"r²SCAN, whole hole": 532.27, "r²SCAN, half a hole": 532.09, "LAK, whole hole": 532.23}, "mean_energy_eV": {"r²SCAN, whole hole": 538.42, "r²SCAN, half a hole": 538.66, "LAK, whole hole": 538.37}}], "mean_spectrum_of_those_atoms": {"cross-section_in_Mb_at_every_0.5_eV_from_528_eV": {"r²SCAN, whole hole": "0.00 0.00 0.00 0.00 0.00 0.02 0.06 0.15 0.29 0.49 0.68 0.81 0.89 0.92 0.92 0.87 0.84 0.86 0.86 0.84 0.77 0.69 0.61 0.54 0.48 0.45 0.43 0.41 0.40 0.39 0.39 0.39 0.39 0.38 0.35 0.33 0.33 0.35 0.36 0.36 0.36", "r²SCAN, half a hole": "0.00 0.00 0.00 0.01 0.02 0.05 0.11 0.21 0.33 0.47 0.63 0.78 0.88 0.91 0.93 0.94 0.98 1.03 1.05 1.02 0.96 0.89 0.81 0.72 0.64 0.60 0.56 0.52 0.50 0.49 0.48 0.48 0.46 0.43 0.40 0.38 0.39 0.40 0.41 0.40 0.40", "LAK, whole hole": "0.00 0.00 0.00 0.00 0.01 0.02 0.07 0.17 0.32 0.51 0.68 0.80 0.87 0.90 0.90 0.84 0.82 0.82 0.82 0.80 0.74 0.66 0.58 0.52 0.46 0.43 0.42 0.40 0.38 0.37 0.38 0.38 0.38 0.37 0.34 0.32 0.32 0.34 0.35 0.35 0.35"}, "peaks_in_eV_(and_Mb)": {"r²SCAN, whole hole": "534.8 (0.93)", "r²SCAN, half a hole": "536.9 (1.05)", "LAK, whole hole": "534.7 (0.91)"}, "edge_eV": {"r²SCAN, whole hole": 531.87, "r²SCAN, half a hole": 531.7, "LAK, whole hole": 531.79}, "mean_energy_eV": {"r²SCAN, whole hole": 538.48, "r²SCAN, half a hole": 538.67, "LAK, whole hole": 538.43}}, "run_times": ["r²SCAN ground state, with core levels and field gradients, in VASP (153 atoms): 362 s on 16 vCPUs (AMD EPYC).", "r²SCAN single point with a core hole, and its absorption at that density, in VASP, 8 runs (153 atoms): 1,030 to 1,781 s each on 16 vCPUs (AMD EPYC, Intel Xeon).", "r²SCAN single point with half a core hole, and its absorption at that density, in VASP, 8 runs (153 atoms): 1,074 to 2,185 s each on 16 vCPUs (AMD EPYC, Intel Xeon).", "LAK single point with a core hole, and its absorption at that density, in VASP, 8 runs (153 atoms): 936 to 1,889 s each on 16 vCPUs (AMD EPYC, Intel Xeon).", "LAK ground state, with core levels and field gradients, in VASP (153 atoms): 437 s on 16 vCPUs (Intel Xeon)."]}